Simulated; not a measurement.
{"formula": "KF2", "space_group": "C2", "property": "band gap", "method": {"name": "HSE06, without phonons or spin–orbit coupling", "program": "dft", "known_error": "We have no test on such magnets, and in our tests on 44 magnetic insulators of 3d metals HSE06 missed the measured gap by 0.7 eV on average."}, "notes": ["The least direct gap is taken within one spin.", "HSE06's band edges were sought on its k-mesh, at points where the ground state's bands lie at or near their edges, and where its own levels pointed to a narrower gap. So a place that symmetry doesn't fix is usually taken from those bands, and is only rough.", "Coordinates of k are in the reciprocal axes of the conventional cell.", "The remaining notes are on the crystal's structure and ground state.", "r²SCAN can choose the wrong magnetic order, or give one to a crystal that really has none."], "caution": "The crystal's structure or ground state is in some doubt; see the notes after the results.", "structure": {"cell": {"a": 15.002, "b": 4.302, "c": 7.091, "beta": 106.04}, "sites": [["K", "2a", 0, 0, 0], ["K", "2b", 0, 0.3213, 0.5], ["K", "4c", 0.2145, 0.6869, 0.7285], ["F", "4c", 0.0701, 0.5049, 0.8622], ["F", "4c", 0.0817, 0.84, 0.3809], ["F", "4c", 0.1629, 0.1759, 0.9192], ["F", "4c", 0.1694, 1.1747, 0.488]], "relaxed_in": "r²SCAN", "starting_structure": "a calculated one from the Alexandria database"}, "values": {"band_gap_eV": 4.35, "gap_type": "between opposite spins", "valence_top_at": "near k = (0.01, 0.5, −0.01)", "conduction_bottom_at": "near k = (0.01, 0.31, −0.06)", "least_direct_gap_eV": 4.43, "least_direct_gap_at": "near k = (0.01, 0.5, −0.01)", "sizes_of_the_largest_moments_within_atomic_spheres_μB": {"F": 0.49}}, "ground_state": {"method": "r²SCAN", "program": "dft", "energy_above_hull_meV_per_atom": 35, "band_gap_eV": 2.39, "magnetic_order": "ferrimagnetic"}, "notes_on_the_results": {"notes": ["The valence top is in the spin of the positive moments, and the conduction bottom in the other.", "At their nearest, the two edges' k-points lie 0.29 Å⁻¹ apart.", "The remaining notes are on the crystal's structure and ground state.", "The crystal's relaxation moved far from the starting structure.", "The crystal lies 35 meV per atom above another structure of this formula, one from our own calculations in space group I4/mmm.", "Its opposed F moments are equal, as in an antiferromagnet, and it counts as ferrimagnetic only because no symmetry relates their sites."]}, "run_times": {"this_property": ["HSE06 single point with band energies (12 atoms, 36 k-points, bands at 6 k-points, spin-polarised): 45 s on 16 vCPUs (Intel Xeon)."]}}